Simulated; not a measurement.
{"material": "amorphous Si₆₃Mg₃₇ oxide", "family": "silicate glasses and oxynitrides", "design": {"base": "Si", "second": "Mg", "second_percent": 37, "third": null, "third_percent": 0, "fourth": null, "fourth_percent": 0, "nitrogen": 0}, "nominal_atomic_percent": {"Mg": 14.07, "O": 61.98, "Si": 23.95}, "method": "One cell of this glass, which learned potentials quenched from the melt and DFT then relaxed. One cell's values scatter about the glass's. Springs kept the hot anions from pairing. So fast a quench leaves more disorder than a real glass has, and the composition may really crystallise or unmix. VASP then calculated the cells in r²SCAN+rVV10 at one k-point, without spin. A cell counts as relaxed if no force is over 0.15 eV/Å. A learned potential proposes how the ions follow a strain or a field, and directions in which it slides are pinned. That can leave one cell's modulus a fifth too high. The moduli are Voigt's averages, an upper bound. Neighbours are counted within 1.32 times the cation's usual distance to its three nearest anions, and their means are over the cations. The mean bond length averages each kind of bond's median. The formation energy is from the elements' crystals and molecules, whose runs had their own cutoff and k-meshes, with no correction. The electrons' responses are plain r²SCAN's. The spectrum is of independent electrons on a finer mesh, with the empty bands raised by HSE06's shift. Tauc's line is fitted where α is 30,000 to 200,000 per cm, and no gap is given where it ends well below the cells' lowest transitions. The index is at 633 nm, from ε∞ in a finite field, with that spectrum's dispersion.", "check_against_measurements": {"summary": "Against measurements on dense films and bulk glasses of oxides and oxynitrides, this method's mean error, and its root-mean-square error in a change, were: density 1% low and 5% (45 cases); Young's modulus 18% low and 21% (29 cases); index 1% high and 3% (34 cases); dielectric constant κ 3% low and 37% (76 cases); Tauc gap 13% low and 23% (31 cases, and 1 with no value). Over amorphous materials of all sorts, they were 1% high and 2% for 50 bond lengths, and 1% high and 13% for 53 coordination numbers. No formation energy or thermal conductivity was compared.", "properties": {"density": {"bar": "met", "least_change_taken_as_resolved": "12%"}, "Young's modulus": {"bar": "missed, with an error in a change of 21% (23% among films), against a bar of 11% and 64% for predicting no change", "least_change_taken_as_resolved": "26%"}, "refractive index": {"bar": "missed, with an error in a change of 4.1% among films, against a bar of 3.5% and 19% for predicting no change", "least_change_taken_as_resolved": "7%"}, "dielectric constant κ": {"bar": "missed, with an error in a change of 37% (45% among films), against a bar of 15% and 90% for predicting no change", "least_change_taken_as_resolved": "45%"}, "Tauc gap": {"bar": "missed, with an error in a change of 23%, against a bar of 9% and 39% for predicting no change", "least_change_taken_as_resolved": "26%"}, "mean bond length": {"bar": "missed, with an error in a change of 2.7% among films, against a bar of 2% and 22% for predicting no change", "least_change_taken_as_resolved": "4%"}, "mean coordination number": {"bar": "missed, with an error in a change of 13% (15% among films), against a bar of 10% and 69% for predicting no change", "least_change_taken_as_resolved": "17%"}}}, "atoms_in_the_cell": {"Mg": 14, "O": 62, "Si": 24}, "density_g_per_cm3": 2.516, "youngs_modulus_gpa": 77.097, "mean_coordination": 4.211, "mean_bond_length_angstrom": 1.779, "formation_energy_ev_per_atom": -2.956, "bulk_modulus_gpa": 51.148, "shear_modulus_gpa": 30.869, "failures": [], "structure_from_the_learned_potential": {"cubic_cell_side_angstrom": 11.01, "positions_angstrom": {"Mg": [[6.316, 10.396, 9.982], [10.163, 8.071, 10.674], [5.735, 7.425, 8.753], [5.317, 7.419, 5.906], [2.178, 10.884, 6.282], [8.673, 7.698, 4.804], [8.777, 10.052, 3.203], [8.447, 1.633, 4.436], [10.735, 7.208, 7.927], [5.456, 0.084, 5.618], [2.768, 7.821, 4.39], [4.171, 4.671, 8.016], [2.119, 9.333, 1.312], [2.718, 6.466, 9.836]], "O": [[8.595, 4.224, 10.269], [2.389, 4.589, 9.168], [6.366, 9.6, 6.395], [10.217, 6.756, 6.082], [3.878, 0.658, 6.706], [7.268, 8.836, 3.635], [8.396, 4.955, 1.732], [1.272, 2.092, 2.709], [3.708, 1.605, 3.665], [5.257, 0.61, 9.0], [7.043, 4.04, 6.025], [2.533, 4.243, 6.413], [7.806, 10.751, 8.466], [4.687, 8.302, 4.287], [10.465, 1.473, 1.035], [8.285, 5.357, 7.841], [0.615, 0.201, 9.85], [10.997, 4.134, 5.732], [1.656, 2.01, 5.328], [7.47, 2.43, 8.133], [1.774, 7.215, 8.182], [5.434, 8.674, 10.252], [6.754, 1.547, 5.685], [10.72, 8.917, 8.981], [2.302, 8.904, 5.987], [9.818, 0.03, 4.662], [10.485, 6.696, 1.55], [3.121, 7.944, 0.261], [9.785, 6.52, 9.577], [3.147, 10.808, 1.857], [5.476, 1.235, 1.641], [9.023, 9.418, 6.525], [0.313, 10.678, 7.068], [5.23, 10.674, 3.699], [1.557, 8.142, 2.886], [5.309, 6.645, 1.028], [0.866, 2.759, 7.793], [1.396, 6.051, 4.764], [7.808, 2.39, 1.048], [9.911, 5.606, 3.802], [5.21, 9.029, 1.812], [5.055, 2.859, 7.453], [4.594, 5.775, 9.727], [9.916, 8.47, 3.434], [3.058, 2.08, 8.899], [9.283, 1.124, 6.901], [2.715, 3.991, 3.862], [5.689, 5.82, 7.387], [10.895, 4.089, 1.717], [4.23, 8.008, 7.588], [7.426, 10.843, 0.441], [3.877, 6.159, 5.168], [6.185, 4.241, 0.399], [0.831, 2.731, 10.319], [9.742, 2.602, 3.459], [7.476, 8.176, 8.315], [7.088, 6.276, 10.067], [2.243, 9.788, 8.361], [9.477, 1.537, 9.563], [7.264, 6.683, 5.617], [7.747, 0.627, 2.932], [0.098, 9.062, 1.038]], "Si": [[8.503, 1.225, 8.336], [5.754, 5.674, 10.848], [10.85, 5.65, 5.128], [4.341, 0.534, 2.567], [1.197, 3.252, 6.324], [0.03, 8.088, 2.359], [4.307, 1.425, 8.086], [8.466, 5.612, 9.424], [10.766, 2.531, 2.277], [2.741, 5.118, 5.017], [7.587, 9.442, 7.401], [10.814, 1.482, 10.475], [9.886, 10.782, 6.212], [5.706, 9.095, 3.361], [4.731, 8.122, 0.568], [2.347, 2.412, 3.826], [1.817, 3.103, 9.11], [7.768, 3.907, 0.632], [6.583, 2.696, 6.788], [7.126, 5.523, 6.703], [9.918, 5.28, 2.194], [7.109, 0.973, 1.494], [2.691, 8.394, 7.501], [0.676, 10.135, 8.655]]}}, "structure_relaxed_by_dft": {"cubic_cell_side_angstrom": 10.981, "positions_angstrom": {"Mg": [[6.302, 10.371, 9.965], [10.105, 8.072, 10.633], [5.729, 7.399, 8.722], [5.315, 7.408, 5.885], [2.178, 10.872, 6.248], [8.66, 7.697, 4.793], [8.783, 10.038, 3.189], [8.419, 1.638, 4.439], [10.691, 7.199, 7.905], [5.442, 0.072, 5.612], [2.768, 7.801, 4.367], [4.144, 4.685, 7.985], [2.102, 9.321, 1.277], [2.684, 6.45, 9.817]], "O": [[8.581, 4.189, 10.229], [2.375, 4.578, 9.142], [6.348, 9.546, 6.366], [10.177, 6.758, 6.066], [3.877, 0.645, 6.701], [7.272, 8.821, 3.617], [8.362, 4.941, 1.713], [1.263, 2.077, 2.714], [3.702, 1.593, 3.669], [5.258, 0.638, 9.006], [7.024, 4.028, 5.994], [2.507, 4.235, 6.411], [7.774, 10.725, 8.434], [4.685, 8.256, 4.248], [10.428, 1.449, 1.057], [8.282, 5.337, 7.808], [0.632, 0.2, 9.847], [10.946, 4.13, 5.729], [1.646, 2.0, 5.331], [7.453, 2.444, 8.117], [1.756, 7.193, 8.144], [5.431, 8.649, 10.21], [6.735, 1.526, 5.689], [10.677, 8.907, 8.948], [2.302, 8.891, 5.959], [9.824, 0.046, 4.639], [10.453, 6.678, 1.542], [3.111, 7.929, 0.254], [9.771, 6.499, 9.56], [3.139, 10.778, 1.851], [5.473, 1.22, 1.637], [9.004, 9.408, 6.496], [0.329, 10.666, 7.057], [5.215, 10.637, 3.698], [1.572, 8.113, 2.847], [5.305, 6.629, 1.023], [0.83, 2.749, 7.791], [1.382, 6.039, 4.75], [7.798, 2.37, 1.04], [9.869, 5.593, 3.79], [5.216, 9.021, 1.789], [5.029, 2.862, 7.436], [4.568, 5.776, 9.695], [9.912, 8.455, 3.431], [3.022, 2.056, 8.874], [9.264, 1.131, 6.881], [2.708, 3.98, 3.862], [5.686, 5.808, 7.37], [10.87, 4.076, 1.71], [4.224, 7.984, 7.562], [7.433, 10.786, 0.45], [3.865, 6.147, 5.181], [6.155, 4.206, 0.383], [0.815, 2.728, 10.318], [9.705, 2.62, 3.466], [7.479, 8.142, 8.294], [7.07, 6.238, 10.03], [2.25, 9.755, 8.354], [9.448, 1.516, 9.552], [7.254, 6.674, 5.592], [7.727, 0.627, 2.945], [0.083, 9.049, 1.024]], "Si": [[8.479, 1.229, 8.316], [5.731, 5.647, 10.813], [10.805, 5.643, 5.116], [4.336, 0.529, 2.565], [1.171, 3.243, 6.324], [0.038, 8.065, 2.343], [4.292, 1.427, 8.08], [8.456, 5.585, 9.395], [10.73, 2.522, 2.284], [2.726, 5.109, 5.016], [7.574, 9.411, 7.377], [10.782, 1.471, 10.468], [9.88, 10.766, 6.191], [5.707, 9.068, 3.34], [4.723, 8.103, 0.557], [2.34, 2.402, 3.828], [1.796, 3.093, 9.101], [7.74, 3.883, 0.617], [6.557, 2.696, 6.774], [7.119, 5.51, 6.676], [9.882, 5.262, 2.184], [7.107, 0.957, 1.496], [2.684, 8.372, 7.473], [0.685, 10.115, 8.641]]}}, "run_times": ["melt and quench on the learned potential PET-MAD-S 1.6 (with VASP's single points, to correct its pressure), 6 runs (100 atoms): 4,714 to 4,876 s each on 4 vCPUs (AMD EPYC).", "r²SCAN+rVV10 relaxation in VASP, 6 runs (100 atoms): 342 to 1,594 s each on 16 vCPUs (AMD EPYC).", "r²SCAN response to a field in VASP, 4 runs (100 atoms): 866 to 1,294 s each on 16 vCPUs (AMD EPYC).", "r²SCAN response to a field in VASP (again, by damped steps, as the Born charges had missed their sum rule), 2 runs (100 atoms): 1,289 to 2,583 s each on 16 vCPUs (AMD EPYC).", "r²SCAN+rVV10 force constants in VASP, 4 runs (100 atoms): 325 to 578 s each on 16 vCPUs (AMD EPYC, Intel Xeon).", "r²SCAN+rVV10 elastic constants in VASP, 5 runs (100 atoms): 575 to 1,010 s each on 16 vCPUs (AMD EPYC).", "HSE06 levels in VASP, 4 runs (100 atoms): 136 to 214 s each on 16 vCPUs (AMD EPYC).", "r²SCAN optical spectrum in VASP, 4 runs (100 atoms): 368 to 657 s each on 16 vCPUs (AMD EPYC, Intel Xeon).", "r²SCAN+rVV10 elastic constants in VASP, with no result: 837 s on 16 vCPUs (AMD EPYC)."]}